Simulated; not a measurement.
{"formula": "Ca2B5O9Cl·H2O", "space_group": "Cc", "property": "relaxed structure and formation energy", "method": {"name": "r²SCAN", "program": "dft", "known_error": "On oxides and halides in our tests, it missed measured formation enthalpies by 0.07 eV per atom and volumes by 1% on average. Its competing phases and elements may have used any of our builds. Put on one zero, their energies agreed within 0.13 meV per atom in nine of ten, but about one magnetic run in fifty ended in another state."}, "notes": ["The hull is built from a list of measured and predicted phases of these elements, in the same method. Most of those were relaxed by a learned potential and then loosely by DFT, which in a few left the potential's cell as it was.", "A label such as Ca1 counts that element's sites, in the structure's order.", "The gap in r²SCAN is typically 20 to 30% too narrow, by our tests."], "structure": {"cell": {"a": 6.302, "b": 11.331, "c": 11.432, "beta": 89.9}, "sites": [["Ca", "4a", 0, 0.0258, 0], ["Ca", "4a", 0.1592, 0.2507, 0.725], ["H", "4a", 0.1222, 0.482, 0.2654], ["H", "4a", 0.4043, 0.0367, 0.2378], ["B", "4a", 0.0422, 0.4655, 0.9948], ["B", "4a", 0.1693, 0.2648, 0.0604], ["B", "4a", 0.2016, 0.2571, 0.2853], ["B", "4a", 0.3059, 0.2011, 0.4871], ["B", "4a", 0.4814, 0.1871, 0.9495], ["O", "4a", 0.0561, 0.4519, 0.7268], ["O", "4a", 0.0881, 0.2212, 0.5163], ["O", "4a", 0.1064, 0.4239, 0.4656], ["O", "4a", 0.2032, 0.3872, 0.0162], ["O", "4a", 0.2608, 0.1786, 0.979], ["O", "4a", 0.2741, 0.253, 0.174], ["O", "4a", 0.336, 0.0708, 0.4962], ["O", "4a", 0.3589, 0.2387, 0.3669], ["O", "4a", 0.4424, 0.2627, 0.5709], ["O", "4a", 0.499, 0.2152, 0.8198], ["Cl", "4a", 0.0547, 0.0087, 0.7499]], "relaxed_in": "r²SCAN", "before_relaxation": {"source": "a measured one from the Crystallography Open Database", "space_group": "Cc", "cell": {"a": 6.318, "b": 11.318, "c": 11.438, "beta": 90.06}, "sites": [["Ca", "4a", 0, 0.0292, 0], ["Ca", "4a", 0.1586, 0.2498, 0.7265], ["H", "4a", 0.1796, 0.495, 0.2675], ["H", "4a", 0.4476, 0.026, 0.2605], ["B", "4a", 0.0419, 0.472, 0.9975], ["B", "4a", 0.1669, 0.2704, 0.0626], ["B", "4a", 0.2001, 0.2573, 0.2867], ["B", "4a", 0.3046, 0.1951, 0.4869], ["B", "4a", 0.4794, 0.1935, 0.9517], ["O", "4a", 0.0678, 0.4508, 0.7366], ["O", "4a", 0.0854, 0.2121, 0.5159], ["O", "4a", 0.1048, 0.4161, 0.4744], ["O", "4a", 0.2015, 0.3945, 0.0218], ["O", "4a", 0.2577, 0.1862, 0.9793], ["O", "4a", 0.272, 0.2564, 0.1759], ["O", "4a", 0.3365, 0.0652, 0.4933], ["O", "4a", 0.3567, 0.2367, 0.3676], ["O", "4a", 0.4399, 0.2565, 0.5723], ["O", "4a", 0.4975, 0.2166, 0.8214], ["Cl", "4a", 0.0591, 0.0083, 0.7504]]}}, "values": {"formation_energy_eV_per_atom": -2.576, "energy_above_hull_meV_per_atom": 0, "cohesive_energy_eV_per_atom": 6.05, "band_gap_eV": 6.09, "gap_is_direct": false, "least_direct_gap_eV": 6.19, "density_g_per_cm3": 2.7, "volume_Å3_per_atom": 10.2, "magnetic_order": "none", "dimensions_of_bonding": 3, "is_polar": true, "nearest_neighbours_Å": {"H–O": 0.96, "B–O": 1.35, "H–Cl": 2.27, "Ca–O": 2.37}, "neighbours": {"Ca1": "6 O at 2.38 to 2.86 Å and 2 Cl at 2.89 and 2.90 Å [1 more O at 3.20 Å]", "Ca2": "6 O at 2.37 to 2.51 Å and 1 Cl at 2.83 Å [1 more O at 3.08 Å]", "H1": "1 O at 0.96 Å, facing 1 O at 2.38 Å (O–H···O 130°)", "H2": "1 O at 0.97 Å, facing 1 Cl at 2.27 Å (O–H···Cl 173°)", "B1 and B3": "3 O at 1.35 to 1.38 Å", "B2, B4 and B5": "4 O at 1.43 to 1.52 Å", "O1": "2 H at 0.96 and 0.97 Å (105° apart) and 1 Ca at 2.37 Å", "O2": "2 B at 1.43 and 1.46 Å (116° apart) and 2 Ca at 2.45 and 2.86 Å", "O3, O4, O5, O6, O7, O8 and O10": "2 B at 1.35 to 1.52 Å (113 to 133° apart) and 1 Ca at 2.38 to 2.58 Å", "O9": "2 B at 1.47 Å (115° apart) and 2 Ca at 2.51 and 2.56 Å", "Cl": "1 H at 2.27 Å (bonded to another atom) and 3 Ca (1 at 2.83, 1 at 2.89 and 1 at 2.90 Å)"}, "shortest_distances_of_other_pairs_Å": {"Ca–B": 2.93}, "lowest_mixture_of_other_formulas": [{"formula": "Ca2B5O9Cl", "space_group": "Pnn2", "share_of_atoms": 0.652, "formation_energy_eV_per_atom": -2.842, "structure_is_from": "the Materials Project"}, {"formula": "CaB3O4(OH)3", "space_group": "P2_1/c", "share_of_atoms": 0.228, "formation_energy_eV_per_atom": -2.289, "structure_is_from": "the Materials Project"}, {"formula": "CaCl2·4H2O", "space_group": "P-1", "share_of_atoms": 0.087, "formation_energy_eV_per_atom": -1.406, "structure_is_from": "the Materials Project"}, {"formula": "CaB8O11(OH)4", "space_group": "P2_1", "share_of_atoms": 0.033, "formation_energy_eV_per_atom": -2.362, "structure_is_from": "the Materials Project"}], "energy_above_that_mixture_meV_per_atom": -1}, "measured": ["Measured at an unlisted temperature: a = 6.318 Å, b = 11.318 Å, c = 11.438 Å and β = 90.06° (Ghose and Wan, American Mineralogist 64, 187, 1979; COD 9000683). The relaxed volume is 0.2% smaller. In the measured cell, the relaxed fractional coordinates put every atom but H within 0.12 Å of its measured place, and every H within 0.40 Å. A measured place of H is often rough, above all where it was found with X-rays, which hardly see H and put it too near the atom that it is bonded to.", "Measured: density 2.676 g/cm³ (hilgardite-4M, single crystal, calculated from X-ray cell, X-ray diffraction).", "Measured: density 2.71 g/cm³ (hilgardite-4M, measured specific gravity).", "Measured: density 2.694 g/cm³ (hilgardite, calculated from lattice constants, X-ray cell).", "Measured: volume 10.22 Å³/atom (diffraction)."], "notes_on_the_results": {"notes": ["DFT reaches this structure both by itself and after a learned potential has taken the relaxation's first steps. No distortion of lower symmetry was looked for, except any that an order of spins or orbitals brings, so the crystal may be unstable against one.", "Through its 6 O and 2 Cl, Ca1 shares edges with 1 Ca and 3 B, and corners with 4 Ca and 6 B. Through its 6 O and 1 Cl, Ca2 shares edges with 1 Ca and 2 B, and corners with 2 Ca and 6 B. Through its 3 to 4 O, each B shares edges with 0 to 2 Ca, and corners with 1 to 5 Ca and 3 to 4 B (B–O–B 113 to 133°).", "The formation energy is relative to fcc Ca, H₂ molecules, α-rhombohedral B, O₂ molecules and Cl₂ molecules.", "Another structure of this formula, a measured one (COD 2009683) in space group P1, lies 2 meV per atom below the crystal, which counts as a tie, and has nearly the same volume.", "The relaxed crystal is itself among the listed phases, one from the Materials Project, and the Materials Project or the COD lists a sample in its space group.", "No moments survive from a start with parallel spins.", "The band gap is indirect, from a point near k = (0.63, 0, −0.25) to Γ. The least direct gap lies at Γ. Here k is in the reciprocal axes of the conventional cell."]}, "run_times": {"relaxation_and_ground_state": ["The learned potential PET-MAD, first guess at the structure, which DFT may not use (40 atoms): 26 s on 4 vCPUs (AMD EPYC).", "r²SCAN single point, 3 runs (40 atoms): from 12 s (24 k-points, spin-polarised) to 20 s (96 k-points) on 16 vCPUs (AMD EPYC), summing to 46 s.", "r²SCAN relaxation, 2 runs (40 atoms): 20 s (24 k-points, 9 steps) and 21 s (16 k-points, 12 steps) on 16 vCPUs (AMD EPYC).", "r²SCAN single point with band energies, 2 runs (40 atoms, 24 k-points): 15 s (bands at 22 k-points) and 20 s (bands at 45 k-points) on 16 vCPUs (AMD EPYC).", "Together these used 34 vCPU-minutes."]}}